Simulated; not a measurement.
{"formula": "Y5Pd2Te2", "space_group": "Cmce", "property": "Bader charges", "method": {"name": "r²SCAN+rVV10, with Bader's analysis of the density", "program": "our DFT code", "known_error": "In our tests on over 100 crystals, our DFT code's and VASP's mean charges of an element differed by 0.01 e in the median, and by about 0.3 e at most, in perchlorates, where our DFT code's match a calculation with all the electrons."}, "notes": ["Sites are numbered by element in the order of the structure's list, and are given only where an element's atoms differ by 0.05 e or more.", "A Bader charge is not an oxidation state: in a salt it's usually smaller, and in an alloy it also counts how the atoms share the space.", "Our own script averages the atoms' charges, and gives any maximum of the density on a bond between two like atoms of a non-metal or metalloid to those atoms.", "Electrons between the atoms, as in an electride, count as an atom's unless the density has a maximum there.", "The values leave out spin–orbit coupling."], "caution": "The crystal's structure or ground state is in some doubt; see the notes after the results.", "structure": {"cell": {"a": 15.567, "b": 7.802, "c": 7.744}, "sites": [["Y", "4a", 0, 0, 0], ["Y", "16g", 0.1228, 0.1603, 0.3415], ["Pd", "8f", 0, 0.1363, 0.6349], ["Te", "8d", 0.2068, 0, 0]], "relaxed_in": "r²SCAN+rVV10", "starting_structure": "a calculated one from the Alexandria database"}, "values": {"mean_charges_e": {"Y": 1.58, "Pd": -2.37, "Te": -1.57}, "charges_of_unlike_sites_e": {"Y1": 1.45, "Y2": 1.61}, "mean_basin_volumes_Å3": {"Y": 17.3, "Pd": 33.0, "Te": 41.3}}, "ground_state": {"method": "r²SCAN+rVV10", "program": "our DFT code", "energy_above_hull_meV_per_atom": 21, "magnetic_order": "none", "kind_of_order_is_decided_in_this_method": false}, "notes_on_the_results": {"notes": ["The remaining notes are on the crystal's structure and ground state.", "The magnetic order is undecided, since the lowest states are too close to rank with confidence."]}, "run_times": {"this_property": ["Our DFT code, r²SCAN+rVV10 single point with Bader charges (18 atoms, 200 k-points): 23 s on 16 vCPUs (AMD EPYC)."]}}